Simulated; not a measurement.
{"formula": "Sc2Si2O7", "space_group": "Fd-3m", "property": "Seebeck coefficient against doping and temperature", "of": {"carriers": "electrons"}, "method": {"name": "Boltzmann equation at a constant relaxation time, on r²SCAN's bands with spin–orbit coupling", "program": "The DFT code and BoltzTraP2 26.3.1"}, "notes": ["BoltzTraP2 interpolated the bands from 80 k-points that symmetry leaves distinct, and misses further points near the edges by about 1 meV.", "Each mass is that of one parabolic band with as many electrons and the same conductivity or Seebeck coefficient.", "While one sign of carrier conducts, the coefficient depends on how the relaxation time changes with energy, and not on its length. The second set of values has scattering in proportion to the density of states, which in doped crystals missed measurements by more, nearly always falling short, and sometimes had the wrong sign.", "Doping only moves the Fermi level in the static crystal's bands, which is crude at 10²¹ per cm³. Phonon drag and polarons are left out, and whether the crystal can be so doped or so heated isn't calculated.", "The remaining notes are on the crystal's structure and ground state.", "The measured crystal that matches it was made under high pressure, and may be only metastable at normal pressure.", "A real form can lie above another if it is made at high pressure or temperature. DFT can also misrank two forms, as r²SCAN puts rutile above anatase, and hcp Co above bcc.", "The gap in r²SCAN is typically 20 to 30% too narrow, by our tests."], "caution": "Some of these results are doubtful; see the notes after them.", "structure": {"origin_choice": 2, "cell": {"a": 9.286}, "sites": [["Sc", "16c", 0, 0, 0], ["Si", "16d", 0.5, 0.5, 0.5], ["O", "8a", 0.125, 0.125, 0.125], ["O", "48f", 0.4261, 0.125, 0.125]], "relaxed_in": "r²SCAN", "starting_structure": "a measured one from the Crystallography Open Database"}, "values": {"net_doping_per_cm3": [1e+18, 1e+19, 1e+20, 1e+21], "seebeck_coefficient_microvolt_per_K": {"300 K": [-816, -618, -421, -232], "600 K": [-890, -692, -493, -296], "900 K": [-920, -722, -523, -325]}, "seebeck_coefficient_with_scattering_by_density_of_states_microvolt_per_K": {"300 K": [-731, -533, -337, -159], "600 K": [-871, -673, -475, -285], "900 K": [-936, -738, -540, -345]}, "conductivity_over_relaxation_time_1e18_per_ohm_m_s": {"300 K": [0.0062, 0.062, 0.61, 5.6], "600 K": [0.0042, 0.042, 0.41, 4.0], "900 K": [0.0035, 0.035, 0.35, 3.5]}, "fermi_level_above_the_conduction_band_bottom_eV": {"300 K": [-0.18, -0.12, -0.06, 0.0], "600 K": [-0.43, -0.31, -0.19, -0.07], "900 K": [-0.69, -0.51, -0.33, -0.15]}, "conductivity_mass_in_electron_masses": {"300 K": [4.6, 4.6, 4.6, 5.0], "600 K": [6.8, 6.8, 6.8, 7.0], "900 K": [8.0, 8.0, 8.0, 8.1]}, "seebeck_mass_in_electron_masses": {"300 K": [12, 12, 12, 13], "600 K": [11, 11, 11, 11], "900 K": [9.1, 9.1, 9.0, 8.9]}, "highest_power_factor_over_relaxation_time_1e10_W_per_m_K2_s": {"300 K": 30, "600 K": 35, "900 K": 37}, "doping_at_that_power_factor_per_cm3": {"300 K": 1e+21, "600 K": 1e+21, "900 K": 1e+21}, "seebeck_coefficient_at_that_power_factor_microvolt_per_K": {"300 K": -232, "600 K": -296, "900 K": -325}, "gap_of_these_bands_eV": 4.32}, "ground_state": {"method": "r²SCAN", "program": "dft", "energy_above_hull_meV_per_atom": 68, "magnetic_order": "none"}, "notes_on_the_results": {"notes": ["The bands have a gap of 4.32 eV, against a gap of 4.32 eV without spin–orbit coupling.", "Within 0.3 eV of their bottom, the conduction bands have minima at a point near k = (0.71, 0, 0) (6 valleys), at Γ (one valley, 0.06 eV higher) and at Γ (one valley, shared by 2 bands, 0.12 eV higher). Here k is in the reciprocal axes of the conventional cell. Valleys with a barrier of under 15 meV between them count as one.", "The highest power factor is sought among the dopings of 10¹⁷ to 10²¹ per cm³ that give the coefficient the carriers' own sign, and leave the Fermi level within 0.5 eV of the gap. At 300, 600 and 900 K it is still rising at one of those limits.", "The remaining notes are on the crystal's structure and ground state.", "The crystal lies 68 meV per atom above another structure of this formula, a measured one (COD 1528085) in space group C2/m."], "on_the_method": {"known_error": "In our only tests with gaps over 1 eV in r²SCAN, on three oxides and TiCoSb, whose gaps reach 2.2 eV, it fell short of all 14 measured coefficients, typically by a third."}}, "run_times": {"this_property": ["r²SCAN+SOC single point with band energies, 3 runs (22 atoms, 4×4×4 k-mesh): from 11 s (bands at 16 k-points) to 32 s (bands at 84 k-points) on 16 vCPUs (AMD EPYC), summing to 54 s.", "BoltzTraP2, band interpolation and Boltzmann transport (22 atoms, 16 bands, 80 irreducible k-points): 8 s on 4 vCPUs (AMD EPYC).", "BoltzTraP2, band interpolation and search for valleys (22 atoms, 16 bands, 80 irreducible k-points): 4 s on 4 vCPUs (AMD EPYC).", "Together these used 15 vCPU-minutes."]}}